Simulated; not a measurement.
{"formula": "La5C2Cl9", "space_group": "P-1", "property": "refractive index and optical absorption", "method": {"name": "r²SCAN by independent particles, moved to HSE06's gap, without excitons, local fields, phonons or spin–orbit coupling", "program": "dft", "known_error": "In our tests on 54 crystals with direct gaps over 1.2 eV, it missed the refractive index measured below the gap by 3% on average, while Abbe numbers were about a quarter too high, and absorption near the edge was often only half the measured."}, "notes": ["Local fields, which are strong in a molecule or a molecular ion, would lower the index most along its bonds, and can halve the birefringence. r²SCAN misplaces the f levels of La, so the transitions from or to them are unreliable.", "The onsets share the error of HSE06's gap. In our tests on 150 semiconductors to which it gave 1 to 4 eV, HSE06 missed the measured gap by 0.3 eV on average, and was up to about 1 eV too narrow in ionic ones.", "Coordinates of k are in the reciprocal axes of the conventional cell.", "The remaining notes are on the crystal's structure and ground state.", "The gap of a halide in r²SCAN is typically 25 to 35% too narrow, by our tests."], "structure": {"cell": {"a": 8.697, "b": 8.742, "c": 12.035, "alpha": 84.74, "beta": 85.6, "gamma": 61.34}, "sites": [["La", "2i", 0.1039, 0.2025, 0.5064], ["La", "2i", 0.1275, 0.7678, 0.7708], ["La", "2i", 0.2058, 0.1818, 0.9934], ["La", "2i", 0.2333, 0.4201, 0.2423], ["La", "2i", 0.3908, 0.9006, 0.283], ["C", "2i", 0.1442, 0.1951, 0.3115], ["C", "2i", 0.1734, 0.1855, 0.1898], ["Cl", "1a", 0, 0, 0], ["Cl", "1f", 0.5, 0, 0.5], ["Cl", "2i", 0.0809, 0.8378, 0.27], ["Cl", "2i", 0.1583, 0.3731, 0.7579], ["Cl", "2i", 0.1742, 0.5519, 0.0053], ["Cl", "2i", 0.2154, 0.8301, 0.5322], ["Cl", "2i", 0.2194, 0.4601, 0.4783], ["Cl", "2i", 0.3924, 0.9159, 0.7765], ["Cl", "2i", 0.4585, 0.8244, 0.0517], ["Cl", "2i", 0.4874, 0.4865, 0.7307]], "relaxed_in": "r²SCAN", "starting_structure": "a measured one from the Crystallography Open Database"}, "values": {"refractive_index_at_long_wavelengths": 2.21, "electronic_permittivity": 4.91, "refractive_index_at_589_nm": 2.47, "refractive_index_at_589_nm_by_polarisation": {"nearly perpendicular to the ac plane": 2.3, "at 10° from a": 2.33, "at 4° from c": 2.76}, "birefringence_at_long_wavelengths": 0.216, "birefringence_at_589_nm": 0.458, "abbe_number": null, "onset_of_direct_absorption_at_1_per_μm_eV": 2.44, "onset_above_band_gap_eV": 0.03, "onset_of_direct_absorption_at_10_per_μm_eV": 2.53, "direct_absorption_at_589_nm_per_μm": 0, "efficiency_of_an_ideal_solar_cell_0.5_μm_thick_by_direct_absorption_percent": 13.5}, "ground_state": {"method": "r²SCAN", "program": "dft", "energy_above_hull_meV_per_atom": 0, "magnetic_order": "none"}, "notes_on_the_results": {"notes": ["Every transition is moved up by 0.55 eV, which makes the least direct gap 2.43 eV, as in HSE06. The band gap in HSE06 is 2.41 eV, and without phonons nothing is absorbed between the two.", "The transition across r²SCAN's least direct gap, at the zone-boundary point k = (0.5, 0.5, 0), is weak: its Kane energy 2|p|²/m is 0.29 eV, as a mean over polarisations. That is summed over the 2 transitions within about 0.03 eV of the lowest. The first transition at that point whose mean Kane energy is 1 eV or more lies 2.23 eV higher. But absorption is strong just above that gap, so the transition across the least direct gap doesn't describe the edge.", "The polarisations' onsets lie close together: their spread, from where one reaches 1 per μm to where all do, is 0.08 eV.", "Up to 9 eV, the mean ε₂, smoothed, has peaks of 4.5 at 3.0 eV, 2.0 at 4.1 eV and 2.2 at 5.5 eV.", "The mean index rises by 0.5477 from 656 to 486 nm, for an Abbe number of 2.7, which doesn't count, since the crystal absorbs at or near those wavelengths.", "Sunlight (AM1.5G) offers 7.4 mA/cm² above the band gap of 2.41 eV, of which a film 500 nm thick on a mirror, with no reflection at its front, absorbs 7.0. With only the radiative loss of a perfect absorber with that gap, a film's efficiency would be 13.5%."]}, "run_times": {"this_property": ["HSE06 single point with band energies (32 atoms, 12 k-points, bands at 8 k-points): 62 s on 32 vCPUs (AMD EPYC).", "r²SCAN single point with independent-particle optics, 2 runs (32 atoms, 24 k-points): 45 s (1 k-point for the optics, 175 empty bands) and 22 min (265 empty bands) on 16 vCPUs (AMD EPYC).", "Together these used 6.5 vCPU-hours."]}}